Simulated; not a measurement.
{"formula": "K2EuBe2F8", "space_group": "R-3m", "property": "effective masses", "method": {"name": "r²SCAN without spin–orbit coupling or phonons, as the bare bands' conductivity masses, averaged over each edge's carriers at 300 K", "program": "The DFT code and BoltzTraP2 26.3.1", "known_error": "We have no test on magnets or on bands as narrow as its holes', whose masses depend strongly on the functional, and whose real carriers often hop as small polarons."}, "notes": ["A carrier's mass is the harmonic mean over directions.", "The distance to the next band is the least at one k-point, among the states within 0.1 eV of the edge.", "A density-of-states mass is that of one band with both spins which would hold as many carriers.", "Spin–orbit coupling on its heavy atoms can change the masses markedly.", "The moments are held in their order, which a real crystal may have lost at 300 K. Another order, even of nearly the same energy, can halve or double a heavy mass.", "Values are capped at 50 mₑ. A heavier mass is only rough, and the interpolation's noise can make it far too light.", "r²SCAN puts europium's filled 4f states too high, so the holes here may be theirs where a real crystal's aren't.", "Coordinates of k are in the reciprocal axes of the conventional cell.", "The remaining notes are on the crystal's structure and ground state.", "r²SCAN can make the volume of a compound of divalent Eu 5% too small.", "r²SCAN puts europium's filled 4f states too high, so the real gap may be much wider than r²SCAN's.", "r²SCAN can choose the wrong magnetic order, or give one to a crystal that really has none."], "caution": "Some of these results are doubtful; see the notes after them.", "structure": {"cell": {"a": 5.371, "c": 20.471}, "sites": [["K", "6c", 0, 0, 0.2018], ["Eu", "3a", 0, 0, 0], ["Be", "6c", 0, 0, 0.4027], ["F", "6c", 0, 0, 0.3274], ["F", "18h", 0.1575, 0.8425, 0.5726]], "relaxed_in": "r²SCAN", "starting_structure": "a calculated one from the Open Quantum Materials Database"}, "values": {"electron_mass_mₑ": 0.6, "electron_masses_by_direction_mₑ": {"in the ab plane": 0.53, "along c": 0.8}, "electron_density_of_states_mass_mₑ": 0.38, "effective_density_of_conduction_states_at_300_K_per_cm3": 5.8e+18, "conduction_bottom_at": "Γ", "distance_to_the_next_conduction_band_of_its_spin_eV": 1.74, "distance_to_the_conduction_bottom_of_the_other_spin_eV": 0.37, "hole_mass_mₑ": "over 50", "hole_masses_by_direction_mₑ": {"in the ab plane": "over 50", "along c": "over 50"}, "hole_density_of_states_mass_mₑ": 48, "effective_density_of_valence_states_at_300_K_per_cm3": 8.3e+21, "valence_top_at": "zone-boundary point k = (0.5, 0, 0.5)", "distance_to_the_next_valence_band_of_its_spin_eV": 0.0, "distance_to_the_valence_top_of_the_other_spin_eV": "over 3"}, "ground_state": {"method": "r²SCAN", "program": "dft", "energy_above_hull_meV_per_atom": 0, "magnetic_order": "ferromagnetic", "kind_of_order_is_decided_in_this_method": false}, "notes_on_the_results": {"notes": ["The valence band comes within 0.02 eV of its top at Γ too.", "Holes, whose edge lies at the zone-boundary point k = (0.5, 0, 0.5): 400 mₑ in the ab plane and 2700 along c, with a harmonic mean of 570. Their band comes within 0.02 eV of that edge at Γ, where the gap counts as direct. Their density-of-states mass, that of one band with both spins which would hold as many carriers as all their valleys do, is 47.7 mₑ. At the edge's own wavevector, the next band of its spin lies 0.04 eV lower. Among the states within 0.1 eV of the edge, that vertical distance falls to zero. The other spin's edge lies about 6.66 eV lower.", "The gap of these bands, 1.41 eV, is well under HSE06's, 3.79, so their edges may be other states than the real ones, or have other shapes.", "The remaining notes are on the crystal's structure and ground state.", "The magnetic order is undecided, since the lowest states are too close to rank with confidence.", "The gap depends on the order: in r²SCAN and on the same k-points, another state, with opposed spins and no net moment, has a gap that is 0.12 eV wider."]}, "run_times": {"this_property": ["r²SCAN single point with band energies, 5 runs (13 atoms, 242 k-points, spin-polarised): from 11 s (bands at 40 k-points) to 34 s (bands at 320 k-points) on 16 vCPUs, summing to 1.7 min.", "BoltzTraP2, band interpolation and Boltzmann transport (13 atoms, 9 bands, 137 irreducible k-points): 5 s on 4 vCPUs (AMD EPYC).", "Together these used 28 vCPU-minutes."]}}